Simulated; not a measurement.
{"series": "Core levels of the products of the adsorption of SiH2(NEt2)2 on metals with adsorbed O", "what_changes": "the metal, with its usual cover of O", "about": "These values are gathered from the members' own records, and the series may have further members that aren't given here. A pair of members is compared in the methods that have both. The methods disagree on it if two put it in opposite orders, each by more than any stated margin, and it's otherwise too close to tell if one is within that margin. Signs are counted likewise. A percentage is null where the mean size is within the margin. Agreement between methods doesn't show that they're right.", "quantities": [{"quantity": "Si 2p3/2 binding energy from the Fermi level, in eV", "methods_and_checks": ["Plane-wave PAW DFT in VASP 6.6.1, as the difference of total energies with and without a core hole, corrected on a surface for the hole's periodic images. Each functional takes the same structure, which r²SCAN+rVV10 in our DFT code relaxed, mostly from a learned potential's proposal. Each element's binding energies are tied to one measured line, so the functionals' agreement on their size shows little, and it's their changes between members that test them. The runs have a frozen core, and on our test molecules r²SCAN's 2p shifts of Al, Si, P and S were on average 6 to 7% larger than all-electron PySCF's, by up to 0.6 eV, and some metals' were off by as large a share or more. A small shift whose initial- and final-state parts nearly cancel can be off by a larger one. A member with unlike atoms of an element gives the sort that its note names. Unless the quantity names an element, that atom can be of another element from one member to the next, as the one that binds comes first. Outside metals each face has its own zero, its vacuum level, so a change of binding energy between faces includes that of their potentials, and spectra wouldn't show it as it stands. Members can differ in their site and coverage, and their own records have the known errors."], "members": [{"member": "Mo(110), with half a layer of O in threefold hollows (2×1)", "note": "2p3/2 of Si in C8H21N2Si, bonded to H and 2 N, and to O of the surface; its sort is unchecked against measurements", "r²SCAN": 101.24, "RPBE": 101.23, "PBEsol": 101.12}, {"member": "Ru(0001), with a quarter layer of O in hcp hollows (2×2)", "note": "2p3/2 of Si in C8H20N2Si, bonded to 2 N, and to O and 2 Ru of the surface; its sort is unchecked against measurements", "r²SCAN": 100.76, "RPBE": 100.75, "PBEsol": 100.73}], "agreement": {"margin": 0.1, "all methods": {"on_each_member's_sign": {"agree": 2, "disagree": 0}, "on_each_pair's_order": {"agree": 1, "disagree": 0}}, "RPBE against r²SCAN": {"on_each_member's_sign": {"agree": 2, "disagree": 0}, "on_each_pair's_order": {"agree": 1, "disagree": 0}, "mean_difference": -0.01, "mean_absolute_difference_as_percent_of_the_mean_size": 0.0, "mean_absolute_difference_in_changes_between_members_as_percent_of_their_mean_size": 0.0}, "PBEsol against r²SCAN": {"on_each_member's_sign": {"agree": 2, "disagree": 0}, "on_each_pair's_order": {"agree": 1, "disagree": 0}, "mean_difference": -0.075, "mean_absolute_difference_as_percent_of_the_mean_size": 0.1, "mean_absolute_difference_in_changes_between_members_as_percent_of_their_mean_size": 18.7}}}, {"quantity": "shift from free SiH2(NEt2)2's Si bonded to 2 H and 2 N, in eV", "methods_and_checks": ["Plane-wave PAW DFT in VASP 6.6.1, as the difference of total energies with and without a core hole, corrected on a surface for the hole's periodic images. Each functional takes the same structure, which r²SCAN+rVV10 in our DFT code relaxed, mostly from a learned potential's proposal. Each element's binding energies are tied to one measured line, so the functionals' agreement on their size shows little, and it's their changes between members that test them. The runs have a frozen core, and on our test molecules r²SCAN's 2p shifts of Al, Si, P and S were on average 6 to 7% larger than all-electron PySCF's, by up to 0.6 eV, and some metals' were off by as large a share or more. A small shift whose initial- and final-state parts nearly cancel can be off by a larger one. A member with unlike atoms of an element gives the sort that its note names. Unless the quantity names an element, that atom can be of another element from one member to the next, as the one that binds comes first. Outside metals each face has its own zero, its vacuum level, so a change of binding energy between faces includes that of their potentials, and spectra wouldn't show it as it stands. Members can differ in their site and coverage, and their own records have the known errors."], "members": [{"member": "Mo(110), with half a layer of O in threefold hollows (2×1)", "note": "2p3/2 of Si in C8H21N2Si, bonded to H and 2 N, and to O of the surface; counted from free SiH2(NEt2)2's Si bonded to 2 H and 2 N; its sort is unchecked against measurements", "r²SCAN": 0.22, "RPBE": 0.11, "PBEsol": 0.22}, {"member": "Ru(0001), with a quarter layer of O in hcp hollows (2×2)", "note": "2p3/2 of Si in C8H20N2Si, bonded to 2 N, and to O and 2 Ru of the surface; counted from free SiH2(NEt2)2's Si bonded to 2 H and 2 N; its sort is unchecked against measurements", "r²SCAN": -0.15, "RPBE": -0.25, "PBEsol": -0.03}], "agreement": {"margin": 0.1, "all methods": {"on_each_member's_sign": {"agree": 1, "disagree": 0, "too_close_to_tell": 1}, "on_each_pair's_order": {"agree": 1, "disagree": 0}}, "RPBE against r²SCAN": {"on_each_member's_sign": {"agree": 2, "disagree": 0}, "on_each_pair's_order": {"agree": 1, "disagree": 0}, "mean_difference": -0.105, "mean_absolute_difference_as_percent_of_the_mean_size": 56.8, "mean_absolute_difference_in_changes_between_members_as_percent_of_their_mean_size": 2.7}, "PBEsol against r²SCAN": {"on_each_member's_sign": {"agree": 1, "disagree": 0, "too_close_to_tell": 1}, "on_each_pair's_order": {"agree": 1, "disagree": 0}, "mean_difference": 0.06, "mean_absolute_difference_as_percent_of_the_mean_size": 32.4, "mean_absolute_difference_in_changes_between_members_as_percent_of_their_mean_size": 32.4}}}, {"quantity": "N 1s binding energy from the Fermi level, in eV", "methods_and_checks": ["Plane-wave PAW DFT in VASP 6.6.1, as the difference of total energies with and without a core hole, corrected on a surface for the hole's periodic images. Each functional takes the same structure, which r²SCAN+rVV10 in our DFT code relaxed, mostly from a learned potential's proposal. Each element's binding energies are tied to one measured line, so the functionals' agreement on their size shows little, and it's their changes between members that test them. The runs have a frozen core, and on our test molecules r²SCAN's 2p shifts of Al, Si, P and S were on average 6 to 7% larger than all-electron PySCF's, by up to 0.6 eV, and some metals' were off by as large a share or more. A small shift whose initial- and final-state parts nearly cancel can be off by a larger one. A member with unlike atoms of an element gives the sort that its note names. Unless the quantity names an element, that atom can be of another element from one member to the next, as the one that binds comes first. Outside metals each face has its own zero, its vacuum level, so a change of binding energy between faces includes that of their potentials, and spectra wouldn't show it as it stands. Members can differ in their site and coverage, and their own records have the known errors."], "members": [{"member": "Mo(110), with half a layer of O in threefold hollows (2×1)", "note": "1s of N in C8H21N2Si, bonded to 2 C and Si; its sort is unchecked against measurements", "r²SCAN": 398.11, "RPBE": 398.18, "PBEsol": 398.23}, {"member": "Ru(0001), with a quarter layer of O in hcp hollows (2×2)", "note": "1s of N in C8H20N2Si, bonded to 2 C and Si, and to Ru of the surface; its sort is unchecked against measurements", "r²SCAN": 398.49, "RPBE": 398.55, "PBEsol": 398.67}], "agreement": {"margin": 0.1, "all methods": {"on_each_member's_sign": {"agree": 2, "disagree": 0}, "on_each_pair's_order": {"agree": 1, "disagree": 0}}, "RPBE against r²SCAN": {"on_each_member's_sign": {"agree": 2, "disagree": 0}, "on_each_pair's_order": {"agree": 1, "disagree": 0}, "mean_difference": 0.065, "mean_absolute_difference_as_percent_of_the_mean_size": 0.0, "mean_absolute_difference_in_changes_between_members_as_percent_of_their_mean_size": 2.6}, "PBEsol against r²SCAN": {"on_each_member's_sign": {"agree": 2, "disagree": 0}, "on_each_pair's_order": {"agree": 1, "disagree": 0}, "mean_difference": 0.15, "mean_absolute_difference_as_percent_of_the_mean_size": 0.0, "mean_absolute_difference_in_changes_between_members_as_percent_of_their_mean_size": 15.8}}}, {"quantity": "shift from free SiH2(NEt2)2's N bonded to 2 C and Si, in eV", "methods_and_checks": ["Plane-wave PAW DFT in VASP 6.6.1, as the difference of total energies with and without a core hole, corrected on a surface for the hole's periodic images. Each functional takes the same structure, which r²SCAN+rVV10 in our DFT code relaxed, mostly from a learned potential's proposal. Each element's binding energies are tied to one measured line, so the functionals' agreement on their size shows little, and it's their changes between members that test them. The runs have a frozen core, and on our test molecules r²SCAN's 2p shifts of Al, Si, P and S were on average 6 to 7% larger than all-electron PySCF's, by up to 0.6 eV, and some metals' were off by as large a share or more. A small shift whose initial- and final-state parts nearly cancel can be off by a larger one. A member with unlike atoms of an element gives the sort that its note names. Unless the quantity names an element, that atom can be of another element from one member to the next, as the one that binds comes first. Outside metals each face has its own zero, its vacuum level, so a change of binding energy between faces includes that of their potentials, and spectra wouldn't show it as it stands. Members can differ in their site and coverage, and their own records have the known errors."], "members": [{"member": "Mo(110), with half a layer of O in threefold hollows (2×1)", "note": "1s of N in C8H21N2Si, bonded to 2 C and Si; counted from free SiH2(NEt2)2's N bonded to 2 C and Si; its sort is unchecked against measurements", "r²SCAN": -0.34, "RPBE": -0.4, "PBEsol": -0.32}, {"member": "Ru(0001), with a quarter layer of O in hcp hollows (2×2)", "note": "1s of N in C8H20N2Si, bonded to 2 C and Si, and to Ru of the surface; counted from free SiH2(NEt2)2's N bonded to 2 C and Si; its sort is unchecked against measurements", "r²SCAN": 0.16, "RPBE": 0.09, "PBEsol": 0.27}], "agreement": {"margin": 0.1, "all methods": {"on_each_member's_sign": {"agree": 1, "disagree": 0, "too_close_to_tell": 1}, "on_each_pair's_order": {"agree": 1, "disagree": 0}}, "RPBE against r²SCAN": {"on_each_member's_sign": {"agree": 1, "disagree": 0, "too_close_to_tell": 1}, "on_each_pair's_order": {"agree": 1, "disagree": 0}, "mean_difference": -0.065, "mean_absolute_difference_as_percent_of_the_mean_size": 26.0, "mean_absolute_difference_in_changes_between_members_as_percent_of_their_mean_size": 2.0}, "PBEsol against r²SCAN": {"on_each_member's_sign": {"agree": 2, "disagree": 0}, "on_each_pair's_order": {"agree": 1, "disagree": 0}, "mean_difference": 0.065, "mean_absolute_difference_as_percent_of_the_mean_size": 26.0, "mean_absolute_difference_in_changes_between_members_as_percent_of_their_mean_size": 18.0}}}, {"quantity": "C 1s binding energy from the Fermi level, in eV", "methods_and_checks": ["Plane-wave PAW DFT in VASP 6.6.1, as the difference of total energies with and without a core hole, corrected on a surface for the hole's periodic images. Each functional takes the same structure, which r²SCAN+rVV10 in our DFT code relaxed, mostly from a learned potential's proposal. Each element's binding energies are tied to one measured line, so the functionals' agreement on their size shows little, and it's their changes between members that test them. The runs have a frozen core, and on our test molecules r²SCAN's 2p shifts of Al, Si, P and S were on average 6 to 7% larger than all-electron PySCF's, by up to 0.6 eV, and some metals' were off by as large a share or more. A small shift whose initial- and final-state parts nearly cancel can be off by a larger one. A member with unlike atoms of an element gives the sort that its note names. Unless the quantity names an element, that atom can be of another element from one member to the next, as the one that binds comes first. Outside metals each face has its own zero, its vacuum level, so a change of binding energy between faces includes that of their potentials, and spectra wouldn't show it as it stands. Members can differ in their site and coverage, and their own records have the known errors."], "members": [{"member": "Mo(110), with half a layer of O in threefold hollows (2×1)", "note": "1s of C in C8H21N2Si, bonded to 2 H, N and C; its sort is unchecked against measurements", "r²SCAN": 285.59, "RPBE": 285.65, "PBEsol": 285.56}, {"member": "Ru(0001), with a quarter layer of O in hcp hollows (2×2)", "note": "1s of C in C8H20N2Si, bonded to 2 H, N and C; the mean of 2 at 285.37 and 2 at 285.40 in r²SCAN; its sort is unchecked against measurements", "r²SCAN": 285.39, "RPBE": 285.42, "PBEsol": 285.38}], "agreement": {"margin": 0.1, "all methods": {"on_each_member's_sign": {"agree": 2, "disagree": 0}, "on_each_pair's_order": {"agree": 1, "disagree": 0}}, "RPBE against r²SCAN": {"on_each_member's_sign": {"agree": 2, "disagree": 0}, "on_each_pair's_order": {"agree": 1, "disagree": 0}, "mean_difference": 0.045, "mean_absolute_difference_as_percent_of_the_mean_size": 0.0, "mean_absolute_difference_in_changes_between_members_as_percent_of_their_mean_size": 15.0}, "PBEsol against r²SCAN": {"on_each_member's_sign": {"agree": 2, "disagree": 0}, "on_each_pair's_order": {"agree": 1, "disagree": 0}, "mean_difference": -0.02, "mean_absolute_difference_as_percent_of_the_mean_size": 0.0, "mean_absolute_difference_in_changes_between_members_as_percent_of_their_mean_size": 10.0}}}, {"quantity": "shift from free SiH2(NEt2)2's C bonded to 2 H, N and C, in eV", "methods_and_checks": ["Plane-wave PAW DFT in VASP 6.6.1, as the difference of total energies with and without a core hole, corrected on a surface for the hole's periodic images. Each functional takes the same structure, which r²SCAN+rVV10 in our DFT code relaxed, mostly from a learned potential's proposal. Each element's binding energies are tied to one measured line, so the functionals' agreement on their size shows little, and it's their changes between members that test them. The runs have a frozen core, and on our test molecules r²SCAN's 2p shifts of Al, Si, P and S were on average 6 to 7% larger than all-electron PySCF's, by up to 0.6 eV, and some metals' were off by as large a share or more. A small shift whose initial- and final-state parts nearly cancel can be off by a larger one. A member with unlike atoms of an element gives the sort that its note names. Unless the quantity names an element, that atom can be of another element from one member to the next, as the one that binds comes first. Outside metals each face has its own zero, its vacuum level, so a change of binding energy between faces includes that of their potentials, and spectra wouldn't show it as it stands. Members can differ in their site and coverage, and their own records have the known errors."], "members": [{"member": "Mo(110), with half a layer of O in threefold hollows (2×1)", "note": "1s of C in C8H21N2Si, bonded to 2 H, N and C; counted from free SiH2(NEt2)2's C bonded to 2 H, N and C; its sort is unchecked against measurements", "r²SCAN": -0.47, "RPBE": -0.53, "PBEsol": -0.46}, {"member": "Ru(0001), with a quarter layer of O in hcp hollows (2×2)", "note": "1s of C in C8H20N2Si, bonded to 2 H, N and C; the mean of 2 at -0.58 and 2 at -0.55 in r²SCAN; counted from free SiH2(NEt2)2's C bonded to 2 H, N and C; its sort is unchecked against measurements", "r²SCAN": -0.57, "RPBE": -0.64, "PBEsol": -0.5}], "agreement": {"margin": 0.1, "all methods": {"on_each_member's_sign": {"agree": 2, "disagree": 0}, "on_each_pair's_order": {"agree": 0, "disagree": 0, "too_close_to_tell": 1}}, "RPBE against r²SCAN": {"on_each_member's_sign": {"agree": 2, "disagree": 0}, "on_each_pair's_order": {"agree": 0, "disagree": 0, "too_close_to_tell": 1}, "mean_difference": -0.065, "mean_absolute_difference_as_percent_of_the_mean_size": 12.5, "mean_absolute_difference_in_changes_between_members_as_percent_of_their_mean_size": null}, "PBEsol against r²SCAN": {"on_each_member's_sign": {"agree": 2, "disagree": 0}, "on_each_pair's_order": {"agree": 0, "disagree": 0, "too_close_to_tell": 1}, "mean_difference": 0.04, "mean_absolute_difference_as_percent_of_the_mean_size": 7.7, "mean_absolute_difference_in_changes_between_members_as_percent_of_their_mean_size": null}}}, {"quantity": "shift from free SiH2(NEt2)2's C bonded to 3 H and C, in eV", "methods_and_checks": ["Plane-wave PAW DFT in VASP 6.6.1, as the difference of total energies with and without a core hole, corrected on a surface for the hole's periodic images. Each functional takes the same structure, which r²SCAN+rVV10 in our DFT code relaxed, mostly from a learned potential's proposal. Each element's binding energies are tied to one measured line, so the functionals' agreement on their size shows little, and it's their changes between members that test them. The runs have a frozen core, and on our test molecules r²SCAN's 2p shifts of Al, Si, P and S were on average 6 to 7% larger than all-electron PySCF's, by up to 0.6 eV, and some metals' were off by as large a share or more. A small shift whose initial- and final-state parts nearly cancel can be off by a larger one. A member with unlike atoms of an element gives the sort that its note names. Unless the quantity names an element, that atom can be of another element from one member to the next, as the one that binds comes first. Outside metals each face has its own zero, its vacuum level, so a change of binding energy between faces includes that of their potentials, and spectra wouldn't show it as it stands. Members can differ in their site and coverage, and their own records have the known errors."], "members": [{"member": "Mo(110), with half a layer of O in threefold hollows (2×1)", "note": "1s of C in C8H21N2Si, bonded to 3 H and C; counted from free SiH2(NEt2)2's C bonded to 3 H and C; its own record has a doubt; its sort is unchecked against measurements. With a hole in every cell the work function is under 2 eV, so the species probably draws too many electrons.", "r²SCAN": -0.1, "RPBE": -0.07, "PBEsol": -0.03}, {"member": "Ru(0001), with a quarter layer of O in hcp hollows (2×2)", "note": "1s of C in C8H20N2Si, bonded to 3 H and C; counted from free SiH2(NEt2)2's C bonded to 3 H and C; its sort is unchecked against measurements", "r²SCAN": -0.21, "RPBE": -0.27, "PBEsol": -0.16}], "agreement": {"margin": 0.1, "all methods": {"on_each_member's_sign": {"agree": 1, "disagree": 0, "too_close_to_tell": 1}, "on_each_pair's_order": {"agree": 1, "disagree": 0}}, "RPBE against r²SCAN": {"on_each_member's_sign": {"agree": 1, "disagree": 0, "too_close_to_tell": 1}, "on_each_pair's_order": {"agree": 1, "disagree": 0}, "mean_difference": -0.015, "mean_absolute_difference_as_percent_of_the_mean_size": 29.0, "mean_absolute_difference_in_changes_between_members_as_percent_of_their_mean_size": 81.8}, "PBEsol against r²SCAN": {"on_each_member's_sign": {"agree": 1, "disagree": 0, "too_close_to_tell": 1}, "on_each_pair's_order": {"agree": 1, "disagree": 0}, "mean_difference": 0.06, "mean_absolute_difference_as_percent_of_the_mean_size": 38.7, "mean_absolute_difference_in_changes_between_members_as_percent_of_their_mean_size": 18.2}}}, {"quantity": "shift from the substrate's own line, of a surface atom that the species has changed, in eV", "methods_and_checks": ["Plane-wave PAW DFT in VASP 6.6.1, as the difference of total energies with and without a core hole, corrected on a surface for the hole's periodic images. Each functional takes the same structure, which r²SCAN+rVV10 in our DFT code relaxed, mostly from a learned potential's proposal. Each element's binding energies are tied to one measured line, so the functionals' agreement on their size shows little, and it's their changes between members that test them. The runs have a frozen core, and on our test molecules r²SCAN's 2p shifts of Al, Si, P and S were on average 6 to 7% larger than all-electron PySCF's, by up to 0.6 eV, and some metals' were off by as large a share or more. A small shift whose initial- and final-state parts nearly cancel can be off by a larger one. A member with unlike atoms of an element gives the sort that its note names. Unless the quantity names an element, that atom can be of another element from one member to the next, as the one that binds comes first. Outside metals each face has its own zero, its vacuum level, so a change of binding energy between faces includes that of their potentials, and spectra wouldn't show it as it stands. Members can differ in their site and coverage, and their own records have the known errors."], "members": [{"member": "Mo(110), with half a layer of O in threefold hollows (2×1)", "note": "3d5/2 of surface Mo bonded to O, H and 10 Mo; its sort is unchecked against measurements", "r²SCAN": 0.13, "RPBE": 0.08, "PBEsol": 0.08}, {"member": "Ru(0001), with a quarter layer of O in hcp hollows (2×2)", "note": "3d5/2 of surface Ru bonded to 9 Ru, and to N and Si of the species; its sort is unchecked against measurements", "r²SCAN": -0.1, "RPBE": -0.1, "PBEsol": -0.09}], "agreement": {"margin": 0.1, "all methods": {"on_each_member's_sign": {"agree": 0, "disagree": 0, "too_close_to_tell": 2}, "on_each_pair's_order": {"agree": 1, "disagree": 0}}, "RPBE against r²SCAN": {"on_each_member's_sign": {"agree": 0, "disagree": 0, "too_close_to_tell": 2}, "on_each_pair's_order": {"agree": 1, "disagree": 0}, "mean_difference": -0.025, "mean_absolute_difference_as_percent_of_the_mean_size": 21.7, "mean_absolute_difference_in_changes_between_members_as_percent_of_their_mean_size": 21.7}, "PBEsol against r²SCAN": {"on_each_member's_sign": {"agree": 0, "disagree": 0, "too_close_to_tell": 2}, "on_each_pair's_order": {"agree": 1, "disagree": 0}, "mean_difference": -0.02, "mean_absolute_difference_as_percent_of_the_mean_size": 26.1, "mean_absolute_difference_in_changes_between_members_as_percent_of_their_mean_size": 26.1}}}]}